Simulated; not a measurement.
{"material": "amorphous B₄₃H₃₀N₂₇ at 2.489 g/cm³", "family": "covalent amorphous films", "design": {"base": "B", "second": "N", "second_percent": 27, "third": "H", "third_percent": 30, "fourth": null, "fourth_percent": 0, "packing": 93}, "nominal_atomic_percent": {"B": 43.0, "H": 30.0, "N": 27.0}, "method": "One cell of this glass, which learned potentials quenched from the melt and DFT then relaxed. One cell's values scatter about the glass's. Springs hindered gas molecules from forming while it was hot, and where there is Si they also hinder any O from bonding to C or H. The density is an input. So fast a quench leaves far more dangling bonds than a real film has, and the composition may really crystallise or unmix. VASP then calculated the cells in r²SCAN+rVV10 at one k-point, without spin. A cell counts as relaxed if no force is over 0.15 eV/Å. A learned potential proposes how the ions follow a strain or a field, and directions in which it slides are pinned. That can leave one cell's modulus a fifth too high. The moduli are Voigt's averages, an upper bound. Neighbours are counted within 0.4 Å of the sum of their covalent radii but not across four-membered rings, and their means are over the atoms other than hydrogen. The mean bond length averages each kind of bond's median, and leaves out bonds to hydrogen. The formation energy is from the elements' crystals and molecules, whose runs had their own cutoff and k-meshes, with no correction. The electrons' responses are plain r²SCAN's. The spectrum is of independent electrons on a finer mesh, with the empty bands raised by HSE06's shift. The index is at 633 nm, from ε∞ in a finite field, with that spectrum's dispersion. A defect's absorption can pull a cell's index below √ε∞.", "check_against_measurements": {"summary": "Against measurements on deposited films, at their measured densities, this method's mean error, and its root-mean-square error in a change, were: Young's modulus 15% high and 31% (9 cases, and 4 with no value); index 31% high and 76% (10 cases, and 7 with no value); dielectric constant κ 4% low and 23% (13 cases, and 1 with no value). Over amorphous materials of all sorts, they were 1% high and 2% for 50 bond lengths, and 1% high and 13% for 53 coordination numbers. The index did no better than predicting no change. No formation energy or thermal conductivity was compared.", "properties": {"Young's modulus": {"bar": "missed, with an error in a change of 31%, against a bar of 22% and 143% for predicting no change", "least_change_taken_as_resolved": "37%"}, "dielectric constant κ": {"bar": "missed, with an error in a change of 23%, against a bar of 15% and 40% for predicting no change", "least_change_taken_as_resolved": "27%"}, "mean bond length": {"bar": "missed, with an error in a change of 2.7% among films, against a bar of 2% and 22% for predicting no change", "least_change_taken_as_resolved": "4%"}, "mean coordination number": {"bar": "missed, with an error in a change of 13% (15% among films), against a bar of 10% and 69% for predicting no change", "least_change_taken_as_resolved": "17%"}}, "failed": {"refractive index": "an error in a change of 76%, against a bar of 3.5% and 18% for predicting no change"}}, "atoms_in_the_cell": {"B": 56, "H": 39, "N": 35}, "density_g_per_cm3": 2.489, "youngs_modulus_gpa": 329.394, "mean_coordination": 4.066, "mean_bond_length_angstrom": 1.584, "formation_energy_ev_per_atom": -0.422, "pressure_gpa": 18.754, "bulk_modulus_gpa": 202.055, "shear_modulus_gpa": 134.086, "failures": [], "structure_from_the_learned_potential": {"cubic_cell_side_angstrom": 9.114, "positions_angstrom": {"B": [[4.397, 4.295, 6.826], [0.558, 5.827, 2.086], [7.696, 2.403, 6.004], [8.031, 1.927, 7.776], [6.06, 2.384, 5.311], [8.04, 0.851, 6.476], [1.566, 6.084, 7.386], [7.44, 3.594, 8.349], [3.366, 5.634, 4.956], [8.573, 8.077, 1.638], [0.2, 7.783, 8.556], [4.24, 1.135, 7.21], [5.179, 2.602, 6.785], [2.956, 5.756, 1.425], [0.825, 1.412, 0.36], [0.989, 1.482, 2.688], [4.463, 1.728, 5.565], [7.292, 6.258, 2.706], [7.566, 0.314, 7.981], [8.472, 2.293, 4.485], [2.453, 3.479, 5.63], [7.244, 1.145, 5.031], [4.436, 4.151, 2.553], [6.376, 7.107, 4.431], [2.642, 0.911, 7.714], [5.623, 1.909, 2.86], [1.236, 1.549, 7.021], [5.609, 0.645, 4.721], [5.79, 3.587, 7.951], [5.626, 6.245, 5.815], [3.039, 2.192, 3.487], [0.86, 0.54, 4.933], [6.137, 8.579, 2.208], [0.089, 5.538, 7.836], [1.761, 7.442, 3.879], [1.724, 7.769, 1.344], [4.931, 8.547, 7.295], [4.178, 7.695, 0.465], [4.395, 0.063, 5.761], [0.699, 8.139, 6.243], [8.932, 3.671, 6.108], [5.181, 5.397, 0.413], [3.051, 0.798, 1.331], [7.23, 6.79, 7.614], [7.022, 1.515, 9.029], [2.0, 4.261, 3.276], [3.099, 8.221, 5.342], [0.861, 3.378, 7.883], [5.348, 1.928, 8.403], [8.593, 4.363, 3.688], [7.703, 1.459, 1.496], [2.611, 8.353, 7.601], [5.686, 8.1, 5.75], [5.947, 0.223, 8.607], [6.58, 8.265, 7.29], [6.832, 3.814, 1.856]], "H": [[5.252, 3.424, 0.829], [6.192, 5.959, 0.104], [1.68, 3.831, 8.648], [8.55, 8.811, 8.288], [7.851, 0.097, 3.1], [5.256, 6.649, 2.554], [4.489, 2.218, 0.052], [3.977, 7.155, 3.632], [7.727, 0.242, 4.424], [1.863, 5.955, 6.238], [4.114, 2.302, 1.909], [7.56, 7.207, 4.575], [6.744, 4.846, 6.91], [6.879, 8.466, 6.025], [7.955, 5.042, 0.591], [2.66, 3.749, 1.433], [4.713, 4.846, 3.479], [2.058, 3.029, 3.327], [6.163, 5.908, 4.617], [3.954, 6.717, 7.76], [3.418, 8.17, 2.201], [5.97, 3.32, 4.591], [4.195, 1.065, 1.26], [2.567, 1.459, 5.379], [8.879, 7.473, 5.892], [2.495, 5.71, 8.046], [6.511, 4.593, 3.725], [1.606, 8.05, 2.79], [0.944, 6.609, 3.92], [4.376, 0.286, 3.132], [6.186, 7.601, 0.457], [8.07, 5.44, 5.509], [2.93, 7.656, 6.406], [3.86, 4.02, 8.731], [2.556, 2.365, 0.091], [0.57, 5.389, 5.171], [8.176, 3.135, 3.663], [8.709, 3.638, 0.98], [3.183, 3.848, 6.711]], "N": [[8.48, 6.728, 2.127], [0.613, 4.596, 2.796], [1.631, 8.449, 4.969], [2.405, 1.18, 2.64], [0.338, 0.516, 6.264], [2.316, 1.371, 0.156], [7.253, 4.81, 3.052], [6.704, 5.846, 6.709], [3.134, 2.218, 4.994], [3.937, 7.691, 8.066], [3.083, 8.391, 1.266], [0.561, 8.442, 0.762], [8.678, 4.209, 7.602], [8.414, 6.589, 8.41], [4.435, 5.435, 5.871], [7.8, 4.034, 0.706], [5.447, 4.242, 1.419], [1.323, 7.629, 7.556], [0.353, 1.952, 8.206], [1.229, 3.061, 6.388], [3.223, 6.994, 4.285], [5.384, 0.454, 3.173], [6.099, 7.156, 2.892], [3.005, 4.457, 2.094], [5.591, 8.402, 0.727], [4.17, 6.323, 1.013], [2.46, 4.597, 4.646], [6.786, 2.382, 2.301], [8.818, 4.843, 5.12], [4.635, 4.554, 8.33], [4.344, 2.668, 2.859], [0.141, 1.751, 1.578], [7.581, 9.082, 2.097], [1.681, 6.334, 1.362], [0.501, 1.538, 4.04]]}}, "structure_relaxed_by_dft": {"cubic_cell_side_angstrom": 9.114, "positions_angstrom": {"B": [[4.186, 4.291, 6.859], [0.555, 5.831, 2.062], [7.65, 2.366, 5.929], [8.058, 1.907, 7.776], [6.121, 2.963, 5.782], [8.001, 0.826, 6.466], [1.531, 6.095, 7.313], [7.47, 3.531, 8.359], [3.309, 5.66, 4.953], [8.584, 8.075, 1.653], [0.217, 7.74, 8.574], [4.239, 1.096, 7.219], [4.919, 2.712, 6.879], [2.976, 5.741, 1.41], [0.873, 1.536, 0.363], [1.007, 1.455, 2.698], [4.62, 1.801, 5.534], [7.293, 6.263, 2.71], [7.54, 0.336, 8.007], [8.404, 2.194, 4.414], [2.452, 3.5, 5.613], [7.257, 1.001, 4.934], [4.448, 4.147, 2.554], [6.307, 7.029, 4.419], [2.662, 0.89, 7.762], [5.643, 1.885, 2.899], [1.261, 1.514, 7.024], [5.681, 0.58, 4.673], [5.862, 3.565, 7.896], [5.535, 6.228, 5.881], [3.08, 2.178, 3.505], [0.864, 0.558, 4.95], [6.132, 8.579, 2.176], [0.062, 5.524, 7.762], [1.743, 7.456, 3.887], [1.744, 7.74, 1.248], [4.944, 8.474, 7.232], [4.193, 7.686, 0.45], [4.409, 0.104, 5.739], [0.685, 8.151, 6.257], [8.938, 3.579, 6.053], [5.206, 5.397, 0.426], [3.057, 0.79, 1.348], [7.234, 6.795, 7.599], [6.988, 1.584, 9.012], [2.003, 4.261, 3.25], [3.106, 8.225, 5.321], [0.882, 3.376, 7.825], [5.282, 1.959, 8.435], [8.609, 4.375, 3.646], [7.71, 1.464, 1.492], [2.615, 8.343, 7.656], [5.712, 8.097, 5.7], [5.888, 0.26, 8.548], [6.628, 8.29, 7.245], [6.842, 3.818, 1.863]], "H": [[5.258, 3.409, 0.853], [6.233, 5.976, 0.174], [1.723, 3.817, 8.569], [8.5, 8.837, 8.395], [7.811, 0.119, 3.124], [5.257, 6.648, 2.456], [4.505, 2.26, 0.17], [3.966, 7.131, 3.576], [7.95, 0.037, 4.61], [1.812, 6.003, 6.159], [4.172, 2.294, 1.916], [7.51, 7.014, 4.549], [6.761, 4.859, 6.89], [6.948, 8.267, 5.989], [7.94, 5.039, 0.554], [2.687, 3.737, 1.397], [4.718, 4.867, 3.468], [2.061, 3.035, 3.331], [5.971, 5.857, 4.593], [3.926, 6.669, 7.75], [3.382, 8.132, 2.184], [5.939, 3.886, 5.029], [4.205, 1.05, 1.279], [2.655, 1.491, 5.42], [8.866, 7.472, 5.928], [2.426, 5.678, 7.994], [6.559, 4.583, 3.758], [1.585, 8.077, 2.85], [0.954, 6.585, 3.96], [4.354, 0.288, 3.055], [6.183, 7.619, 0.389], [8.019, 5.337, 5.465], [2.98, 7.624, 6.358], [4.021, 3.954, 8.77], [2.697, 2.372, 0.103], [0.528, 5.379, 5.19], [8.217, 3.119, 3.611], [8.73, 3.662, 0.996], [2.917, 4.066, 6.733]], "N": [[8.481, 6.727, 2.125], [0.62, 4.602, 2.758], [1.611, 8.447, 4.998], [2.43, 1.165, 2.657], [0.335, 0.524, 6.295], [2.358, 1.406, 0.175], [7.263, 4.812, 3.046], [6.661, 5.857, 6.718], [3.192, 2.247, 5.005], [3.94, 7.65, 8.051], [3.082, 8.387, 1.244], [0.562, 8.398, 0.765], [8.675, 4.171, 7.556], [8.408, 6.574, 8.401], [4.322, 5.473, 5.934], [7.817, 4.029, 0.698], [5.457, 4.239, 1.425], [1.33, 7.625, 7.562], [0.378, 1.969, 8.203], [1.226, 3.021, 6.34], [3.218, 7.012, 4.245], [5.361, 0.425, 3.12], [6.084, 7.145, 2.855], [3.025, 4.439, 2.067], [5.586, 8.409, 0.687], [4.188, 6.317, 1.014], [2.438, 4.61, 4.614], [6.795, 2.388, 2.329], [8.81, 4.786, 5.09], [4.701, 4.575, 8.323], [4.369, 2.667, 2.872], [0.164, 1.751, 1.575], [7.585, 9.082, 2.104], [1.704, 6.328, 1.361], [0.528, 1.546, 4.032]]}}, "run_times": ["melt and quenches on learned NEPs in LAMMPS, and an anneal on PET-MAD-S 1.6, 6 runs (126 to 130 atoms): 7,805 to 8,184 s each on 4 vCPUs (AMD EPYC).", "r²SCAN+rVV10 relaxation in VASP, 6 runs (126 to 130 atoms): 548 to 1,349 s each on 16 vCPUs (AMD EPYC, Intel Xeon).", "r²SCAN response to a field in VASP, 4 runs (126 to 130 atoms): 528 to 612 s each on 16 vCPUs (AMD EPYC).", "r²SCAN+rVV10 force constants in VASP, 4 runs (126 to 130 atoms): 523 to 632 s each on 16 vCPUs (Intel Xeon).", "r²SCAN+rVV10 elastic constants in VASP, 5 runs (126 to 130 atoms): 948 to 1,407 s each on 16 vCPUs (AMD EPYC).", "HSE06 levels in VASP, 4 runs (126 to 130 atoms): 67 to 88 s each on 16 vCPUs (AMD EPYC).", "r²SCAN optical spectrum in VASP, 4 runs (126 to 130 atoms): 243 to 470 s each on 16 vCPUs (AMD EPYC).", "r²SCAN+rVV10 elastic constants in VASP, with no result: 484 s on 16 vCPUs (AMD EPYC)."]}